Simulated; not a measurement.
{"material": "amorphous Mg₀.₉Al₀.₁O₁.₀₅ on monolayer MoS₂", "family": "amorphous insulators on monolayer channels", "design": {"channel": "MoS2", "host": "Mg", "guest": "Al", "share": 0.1, "nitrogen": 0}, "what": "one periodic stack of amorphous Mg₀.₉Al₀.₁O₁.₀₅ and monolayer MoS₂, with two interfaces", "formula": "Al8Mg67Mo12H8O83S24", "method": "A stack is periodic, with one perfect trigonal prismatic sheet of 12 formula units between the two faces of a film of the insulator. The film was melted and quenched alone by the learned potential PET-MAD, with every mass set to 25 u, and four hydrogens on each face, which extra anions balance (two H₂O in an oxide). Restraints kept it within 21 Å, the anions apart, and each hydrogen on an anion near its face. That potential, with D3's dispersion, laid the sheet on the film and set the stack's height. Then r²SCAN+rVV10 relaxed its atoms for up to about eight steps at Γ, and r²SCAN at one other k-point lined up the sheet and the film's middle by the potentials at their atoms. The insulator's edges are medians over 6 cells of the glass alone, which PET-MAD quenched and r²SCAN relaxed. They are from PBE0 with 1/ε∞ of exact exchange, in one snapshot of PET-MAD's zero-point and 300 K vibrations. The sheet is cut from the 2H crystal, as r²SCAN+rVV10 relaxes that. Its edges are the free sheet's in HSE06, each moved as spin–orbit coupling moves r²SCAN's. The code is our DFT code, but for the crystal, the spin–orbit shifts and the glass's ε∞, which are VASP's.", "check_against_measurements": {"summary": "This method failed its check, against 20 barriers for holes by photoemission on MoS₂ and WS₂ of one or more layers. A change of insulator was 1.31 eV off (root mean square), where 0.5 was allowed and predicting no change gives 1.28. The values were 1.0 eV off, and the worst, one each of TiO₂ and ZnO, 2.5 eV. Three changes of channel on silica were 0.95 eV off, against 0.57. Six conduction edges by internal photoemission were from 0.4 eV too low to 1.4 eV too high. These figures are from before hydrogen was tethered to the anions in the melt. The channel's gap, which the barrier for electrons subtracts, is unchecked, as are the density, the permittivity and the bonds.", "properties": {}}, "caveats": ["The barriers rest on the dipoles of the film's faces, which the potential and the assumed amount of hydrogen set, and the standard errors leave that out. The potential feels no long-range field, and nothing keeps a film unpolarised. So a stack's barriers are for the film's middle, between faces whose own can differ by 2 eV. An insulator that is grown on a sheet may meet it quite differently, and its screening of the sheet's gap isn't included.", "A stack has a gap if r²SCAN gives it over 0.3 eV at its one k-point. The others are averaged in, and the mean is unsound if they are the majority.", "By our own rule, a cell is partly crystallised if its cations' strongest Bragg peak is over half a perfect crystal's. Glassy ones have 0.15 to 0.4 of it, and some lie between.", "The hybrid's gaps of these glasses can miss those of real films by about 2 eV either way. Silica's is 9.9 eV against a measured 8.9 (Afanas'ev and Stesmans, 2000).", "The quick quench leaves defects in some films, such as molecules of water, or silicon with under four anions."], "this_stack": {"electron_barrier_ev": 2.406, "hole_barrier_ev": 1.232, "r2scan_gap_at_one_k_point_ev": 1.267}, "mean_of_all_stacks": {"electron_barrier_ev": 2.899, "hole_barrier_ev": 0.736, "percent_with_a_gap": 100.0}, "partly_crystallised": false, "strongest_bragg_peak_of_the_cations": 0.332, "closest_pair_across_without_hydrogen": {"atoms": "S–O", "angstrom": 2.94}, "hydrogens_on_no_anion": 0, "oxygens_with_two_or_more_hydrogens": 0, "quench_ps": 14.7, "structure_from_learned_potential": {"lattice_angstrom": [[11.0, 0.0, 0.0], [-5.5, 9.526, 0.0], [0.0, 0.0, 26.035]], "sites_fractional": [["Mo", 0.1707, 0.6907, 0.0573], ["S", 0.8348, 0.356, 0.9958], ["S", 0.8331, 0.355, 0.1134], ["Mo", 0.3354, 0.0224, 0.0569], ["S", 0.0048, 0.6944, 0.9994], ["S", 0.0009, 0.6888, 0.1166], ["Mo", 0.1674, 0.1887, 0.0569], ["S", 0.8371, 0.8577, 0.9966], ["S", 0.8325, 0.8566, 0.1163], ["Mo", 0.3356, 0.524, 0.0555], ["S", 0.002, 0.1889, 0.9965], ["S", 0.0007, 0.1921, 0.1157], ["Mo", 0.502, 0.8574, 0.0553], ["S", 0.1692, 0.525, 0.9961], ["S", 0.1691, 0.5222, 0.116], ["Mo", 0.5031, 0.3561, 0.0556], ["S", 0.1675, 0.0215, 0.9981], ["S", 0.168, 0.0236, 0.1174], ["Mo", 0.6689, 0.6906, 0.0556], ["S", 0.3343, 0.3548, 0.9964], ["S", 0.3363, 0.3569, 0.1148], ["Mo", 0.8345, 0.0229, 0.0561], ["S", 0.5021, 0.6903, 0.9956], ["S", 0.5026, 0.6925, 0.1145], ["Mo", 0.6671, 0.1875, 0.055], ["S", 0.3341, 0.8564, 0.9967], ["S", 0.3375, 0.8571, 0.1166], ["Mo", 0.8343, 0.5233, 0.0558], ["S", 0.5007, 0.1885, 0.9961], ["S", 0.5039, 0.1906, 0.1155], ["Mo", 0.0008, 0.8579, 0.0579], ["S", 0.6691, 0.5236, 0.9957], ["S", 0.6684, 0.5236, 0.1155], ["Mo", 0.0025, 0.3569, 0.0552], ["S", 0.6688, 0.0222, 0.9955], ["S", 0.668, 0.0231, 0.1152], ["O", 0.6985, 0.6262, 0.8064], ["O", 0.1275, 0.1345, 0.8838], ["Mg", 0.553, 0.4366, 0.8226], ["O", 0.5435, 0.0471, 0.2837], ["Mg", 0.0988, 0.6984, 0.3786], ["Mg", 0.5616, 0.8498, 0.5672], ["O", 0.8977, 0.0195, 0.3999], ["Mg", 0.5604, 0.1496, 0.44], ["Mg", 0.6986, 0.4252, 0.4911], ["Mg", 0.4479, 0.1043, 0.7627], ["O", 0.7573, 0.5868, 0.2981], ["Mg", 0.2106, 0.8282, 0.2713], ["Mg", 0.1293, 0.1501, 0.7138], ["O", 0.1788, 0.9974, 0.7049], ["O", 0.5882, 0.0492, 0.582], ["O", 0.2168, 0.4108, 0.7193], ["O", 0.5557, 0.0721, 0.8202], ["Mg", 0.3907, 0.502, 0.7544], ["O", 0.9044, 0.1957, 0.3319], ["O", 0.9547, 0.8523, 0.4889], ["O", 0.8032, 0.3412, 0.527], ["Mg", 0.3419, 0.5914, 0.2533], ["Mg", 0.1111, 0.4765, 0.6828], ["Al", 0.1133, 0.8826, 0.6509], ["Mg", 0.5613, 0.7137, 0.6791], ["O", 0.3811, 0.4575, 0.8282], ["Mg", 0.8526, 0.7036, 0.4353], ["Mg", 0.8247, 0.9243, 0.4714], ["O", 0.3458, 0.4163, 0.4827], ["O", 0.1905, 0.5035, 0.6154], ["O", 0.2176, 0.0813, 0.4265], ["O", 0.8393, 0.8874, 0.3059], ["O", 0.2674, 0.8535, 0.3457], ["Mg", 0.2986, 0.5307, 0.5474], ["O", 0.0207, 0.9134, 0.6017], ["O", 0.018, 0.3708, 0.4145], ["O", 0.6651, 0.7548, 0.6071], ["O", 0.9468, 0.0623, 0.6726], ["Mg", 0.8568, 0.3535, 0.8687], ["O", 0.425, 0.2411, 0.8038], ["O", 0.9835, 0.1071, 0.235], ["Mg", 0.6878, 0.0238, 0.8449], ["O", 0.3292, 0.7541, 0.2567], ["Mg", 0.0641, 0.3374, 0.7724], ["Mg", 0.0246, 0.2974, 0.2243], ["O", 0.8, 0.9754, 0.801], ["O", 0.0285, 0.8124, 0.262], ["Mg", 0.5994, 0.3925, 0.3495], ["O", 0.8485, 0.1771, 0.8761], ["O", 0.474, 0.5583, 0.2137], ["Mg", 0.0197, 0.7829, 0.5476], ["O", 0.3554, 0.0366, 0.888], ["Mg", 0.1434, 0.0184, 0.4938], ["O", 0.9206, 0.1469, 0.4815], ["O", 0.6631, 0.5733, 0.5166], ["O", 0.7013, 0.7529, 0.4279], ["Al", 0.4303, 0.5535, 0.3717], ["O", 0.6609, 0.9257, 0.5023], ["Mg", 0.1274, 0.8194, 0.7465], ["Mg", 0.8508, 0.8521, 0.6499], ["Mg", 0.8595, 0.4757, 0.2834], ["Mg", 0.6891, 0.1317, 0.3398], ["O", 0.9511, 0.2044, 0.5807], ["O", 0.4182, 0.9406, 0.4533], ["Mg", 0.6619, 0.7783, 0.7934], ["Mg", 0.8168, 0.6725, 0.7425], ["Mg", 0.3495, 0.1357, 0.6534], ["Mg", 0.9852, 0.4271, 0.5782], ["O", 0.6884, 0.4939, 0.6157], ["O", 0.2832, 0.716, 0.8582], ["O", 0.9793, 0.6853, 0.7939], ["O", 0.7025, 0.0794, 0.6929], ["Mg", 0.3819, 0.2822, 0.4288], ["Mg", 0.0955, 0.6276, 0.8437], ["O", 0.523, 0.4715, 0.3974], ["O", 0.8327, 0.3505, 0.6328], ["Mg", 0.3184, 0.4251, 0.6488], ["Mg", 0.7214, 0.8553, 0.3648], ["Mg", 0.8754, 0.1924, 0.6512], ["O", 0.3219, 0.9011, 0.7663], ["O", 0.117, 0.1026, 0.3168], ["Mg", 0.3961, 0.025, 0.5626], ["Mg", 0.3205, 0.9926, 0.3976], ["Al", 0.9005, 0.1804, 0.4135], ["O", 0.4719, 0.1764, 0.3759], ["Mg", 0.5729, 0.5467, 0.2719], ["Al", 0.6182, 0.5838, 0.581], ["O", 0.2574, 0.4067, 0.369], ["O", 0.5257, 0.199, 0.6941], ["Mg", 0.0964, 0.01, 0.2442], ["O", 0.0307, 0.6361, 0.5889], ["O", 0.2866, 0.9236, 0.6288], ["O", 0.4578, 0.3443, 0.2938], ["O", 0.7216, 0.3255, 0.3265], ["O", 0.4528, 0.212, 0.5875], ["Mg", 0.6625, 0.2934, 0.589], ["Mg", 0.524, 0.1988, 0.8616], ["O", 0.0037, 0.4431, 0.8142], ["O", 0.9484, 0.5645, 0.8947], ["Al", 0.0555, 0.2466, 0.5236], ["Mg", 0.9836, 0.4785, 0.473], ["Mg", 0.0714, 0.1144, 0.6073], ["Mg", 0.0855, 0.4031, 0.336], ["Mg", 0.8058, 0.0029, 0.7287], ["Mg", 0.8246, 0.5918, 0.8473], ["O", 0.4919, 0.6453, 0.3145], ["O", 0.4357, 0.7899, 0.6592], ["O", 0.5078, 0.2651, 0.4821], ["O", 0.4314, 0.488, 0.5828], ["Mg", 0.4405, 0.8436, 0.3179], ["Al", 0.8965, 0.761, 0.3078], ["Mg", 0.5428, 0.583, 0.4618], ["O", 0.1374, 0.6492, 0.712], ["Mg", 0.5269, 0.9994, 0.6563], ["O", 0.2218, 0.9042, 0.5231], ["Mg", 0.264, 0.3026, 0.306], ["O", 0.1466, 0.6694, 0.4525], ["O", 0.4121, 0.6469, 0.4249], ["O", 0.1098, 0.4272, 0.5141], ["O", 0.0088, 0.532, 0.3356], ["Mg", 0.2607, 0.246, 0.8299], ["O", 0.8411, 0.5161, 0.4375], ["Al", 0.9442, 0.0751, 0.301], ["Mg", 0.2232, 0.4671, 0.4402], ["O", 0.4651, 0.7021, 0.7667], ["Mg", 0.5924, 0.4122, 0.6827], ["O", 0.9403, 0.3336, 0.7176], ["Mg", 0.4496, 0.1598, 0.2973], ["Mg", 0.2497, 0.7171, 0.6136], ["O", 0.1815, 0.4038, 0.2694], ["O", 0.237, 0.2252, 0.6491], ["O", 0.5837, 0.8094, 0.865], ["Mg", 0.7615, 0.1286, 0.5291], ["Al", 0.2805, 0.8004, 0.4903], ["O", 0.957, 0.7484, 0.6818], ["O", 0.0942, 0.1823, 0.7856], ["O", 0.1656, 0.1771, 0.5371], ["O", 0.3532, 0.7397, 0.5416], ["Mg", 0.8549, 0.3963, 0.3834], ["Mg", 0.4, 0.6431, 0.8429], ["O", 0.688, 0.3876, 0.8577], ["Mg", 0.5391, 0.8538, 0.438], ["O", 0.596, 0.9296, 0.3674], ["O", 0.4931, 0.5112, 0.6927], ["O", 0.7446, 0.1941, 0.4159], ["Mg", 0.8784, 0.5579, 0.6449], ["O", 0.9122, 0.3904, 0.2274], ["O", 0.7755, 0.477, 0.7187], ["O", 0.7409, 0.7983, 0.7162], ["Mg", 0.3437, 0.757, 0.7307], ["Mg", 0.9606, 0.1025, 0.8447], ["Mg", 0.7391, 0.2757, 0.7047], ["Mg", 0.9557, 0.5147, 0.7529], ["Mg", 0.3719, 0.9076, 0.8402], ["O", 0.2936, 0.0419, 0.2449], ["Mg", 0.0566, 0.9956, 0.3817], ["Mg", 0.3872, 0.3111, 0.5394], ["O", 0.9722, 0.7858, 0.3719], ["H", 0.3395, 0.0555, 0.2122], ["H", 0.8619, 0.3792, 0.1959], ["H", 0.4419, 0.4868, 0.1878], ["H", 0.5549, 0.0289, 0.2485], ["H", 0.2749, 0.0304, 0.9045], ["H", 0.1321, 0.1477, 0.9202], ["H", 0.9647, 0.5952, 0.9299], ["H", 0.6108, 0.7998, 0.8992]]}, "structure_after_r2scan": {"lattice_angstrom": [[11.0, 0.0, 0.0], [-5.5, 9.526, 0.0], [0.0, 0.0, 26.035]], "sites_fractional": [["Mo", 0.1264, 0.7041, 0.0597], ["S", 0.7925, 0.3695, 0.9977], ["S", 0.7905, 0.3698, 0.1163], ["Mo", 0.2928, 0.0365, 0.0595], ["S", 0.9607, 0.7079, 0.0002], ["S", 0.9574, 0.7016, 0.1194], ["Mo", 0.1253, 0.2036, 0.0599], ["S", 0.7934, 0.8715, 0.9994], ["S", 0.7909, 0.8711, 0.1198], ["Mo", 0.2932, 0.5379, 0.0591], ["S", 0.9602, 0.2031, 0.9988], ["S", 0.9587, 0.2059, 0.1191], ["Mo", 0.4588, 0.8703, 0.0587], ["S", 0.1279, 0.5387, 0.999], ["S", 0.1259, 0.5365, 0.1192], ["Mo", 0.4598, 0.371, 0.0589], ["S", 0.1251, 0.0359, 0.0008], ["S", 0.1265, 0.0369, 0.1203], ["Mo", 0.6257, 0.7043, 0.059], ["S", 0.2918, 0.3699, 0.9993], ["S", 0.2925, 0.3704, 0.1188], ["Mo", 0.7927, 0.038, 0.0591], ["S", 0.459, 0.7037, 0.9987], ["S", 0.4595, 0.7052, 0.119], ["Mo", 0.6247, 0.2026, 0.0576], ["S", 0.2915, 0.8699, 0.9991], ["S", 0.2933, 0.8699, 0.1197], ["Mo", 0.7922, 0.5375, 0.0577], ["S", 0.4572, 0.2035, 0.9988], ["S", 0.461, 0.2044, 0.1188], ["Mo", 0.9583, 0.8708, 0.0605], ["S", 0.625, 0.5379, 0.9981], ["S", 0.6281, 0.5379, 0.1182], ["Mo", 0.9601, 0.3707, 0.0581], ["S", 0.6258, 0.0358, 0.9981], ["S", 0.6252, 0.0378, 0.1186], ["O", 0.7093, 0.6246, 0.8078], ["O", 0.1403, 0.1336, 0.8837], ["Mg", 0.5638, 0.4346, 0.8236], ["O", 0.5547, 0.0435, 0.2797], ["Mg", 0.1083, 0.6935, 0.3766], ["Mg", 0.5695, 0.8451, 0.5647], ["O", 0.9091, 0.0294, 0.3963], ["Mg", 0.5667, 0.1445, 0.4359], ["Mg", 0.7066, 0.4203, 0.4895], ["Mg", 0.4553, 0.0983, 0.7635], ["O", 0.7664, 0.5851, 0.2951], ["Mg", 0.2214, 0.824, 0.2689], ["Mg", 0.1373, 0.1408, 0.7144], ["O", 0.1889, 0.9914, 0.7053], ["O", 0.5969, 0.0424, 0.5818], ["O", 0.2318, 0.4211, 0.7202], ["O", 0.566, 0.0666, 0.8227], ["Mg", 0.4041, 0.5069, 0.7557], ["O", 0.9136, 0.1962, 0.3104], ["O", 0.9645, 0.8489, 0.4882], ["O", 0.8135, 0.3391, 0.5264], ["Mg", 0.3441, 0.5852, 0.2505], ["Mg", 0.1217, 0.4786, 0.6825], ["Al", 0.1225, 0.8761, 0.6512], ["Mg", 0.5728, 0.7128, 0.6776], ["O", 0.3935, 0.4569, 0.8298], ["Mg", 0.8655, 0.7017, 0.4333], ["Mg", 0.8312, 0.917, 0.4723], ["O", 0.3558, 0.4116, 0.481], ["O", 0.1992, 0.5021, 0.615], ["O", 0.2242, 0.0773, 0.4242], ["O", 0.8458, 0.8804, 0.3033], ["O", 0.2772, 0.8448, 0.3428], ["Mg", 0.3069, 0.5279, 0.5472], ["O", 0.0321, 0.9116, 0.6025], ["O", 0.024, 0.3615, 0.4129], ["O", 0.6747, 0.7522, 0.6063], ["O", 0.9563, 0.0595, 0.6736], ["Mg", 0.8676, 0.35, 0.8695], ["O", 0.4351, 0.2363, 0.8061], ["O", 0.9957, 0.095, 0.227], ["Mg", 0.6977, 0.0186, 0.8484], ["O", 0.3428, 0.7551, 0.2507], ["Mg", 0.0786, 0.3404, 0.7714], ["Mg", 0.0063, 0.2793, 0.2345], ["O", 0.8107, 0.9763, 0.8024], ["O", 0.039, 0.8086, 0.2589], ["Mg", 0.6062, 0.3893, 0.347], ["O", 0.8581, 0.1733, 0.8806], ["O", 0.4773, 0.5506, 0.2096], ["Mg", 0.0308, 0.7823, 0.5477], ["O", 0.3704, 0.0366, 0.8938], ["Mg", 0.1539, 0.0162, 0.4922], ["O", 0.9266, 0.1386, 0.4847], ["O", 0.6675, 0.5654, 0.516], ["O", 0.715, 0.752, 0.4264], ["Al", 0.4364, 0.5498, 0.3693], ["O", 0.6671, 0.9226, 0.4999], ["Mg", 0.1357, 0.8155, 0.7476], ["Mg", 0.8614, 0.8498, 0.6506], ["Mg", 0.8665, 0.4725, 0.2819], ["Mg", 0.7066, 0.1277, 0.3337], ["O", 0.9631, 0.2045, 0.5822], ["O", 0.4239, 0.9355, 0.4499], ["Mg", 0.6727, 0.7774, 0.7943], ["Mg", 0.8237, 0.6691, 0.7427], ["Mg", 0.3594, 0.1327, 0.6529], ["Mg", 0.9948, 0.4258, 0.5784], ["O", 0.697, 0.4922, 0.6162], ["O", 0.2945, 0.714, 0.8647], ["O", 0.9898, 0.6817, 0.7958], ["O", 0.7115, 0.0779, 0.6931], ["Mg", 0.3902, 0.2788, 0.427], ["Mg", 0.1084, 0.6259, 0.845], ["O", 0.5311, 0.4695, 0.3944], ["O", 0.8408, 0.3483, 0.6327], ["Mg", 0.3289, 0.4245, 0.6501], ["Mg", 0.7372, 0.8588, 0.3643], ["Mg", 0.8867, 0.1918, 0.6522], ["O", 0.3275, 0.8948, 0.7707], ["O", 0.125, 0.0972, 0.3121], ["Mg", 0.4064, 0.0228, 0.5618], ["Mg", 0.3261, 0.9876, 0.3937], ["Al", 0.9058, 0.1772, 0.4204], ["O", 0.4758, 0.1728, 0.3724], ["Mg", 0.5813, 0.5486, 0.27], ["Al", 0.6265, 0.5802, 0.5805], ["O", 0.2646, 0.4011, 0.3671], ["O", 0.5338, 0.1964, 0.695], ["Mg", 0.1121, 0.0062, 0.2394], ["O", 0.041, 0.636, 0.5898], ["O", 0.2964, 0.9203, 0.6283], ["O", 0.4676, 0.3434, 0.2896], ["O", 0.7276, 0.3204, 0.3243], ["O", 0.4637, 0.21, 0.5868], ["Mg", 0.6735, 0.296, 0.5887], ["Mg", 0.5357, 0.1959, 0.8622], ["O", 0.0145, 0.4401, 0.8156], ["O", 0.9603, 0.5628, 0.8969], ["Al", 0.0654, 0.2434, 0.5251], ["Mg", 0.9924, 0.4766, 0.4724], ["Mg", 0.0831, 0.1126, 0.6082], ["Mg", 0.0923, 0.3953, 0.3346], ["Mg", 0.8138, 0.0015, 0.7294], ["Mg", 0.8368, 0.5901, 0.8481], ["O", 0.491, 0.6393, 0.3112], ["O", 0.4436, 0.7858, 0.6609], ["O", 0.5171, 0.26, 0.4794], ["O", 0.4396, 0.4851, 0.583], ["Mg", 0.4522, 0.837, 0.3145], ["Al", 0.9075, 0.7578, 0.3052], ["Mg", 0.5529, 0.5801, 0.4597], ["O", 0.1459, 0.6493, 0.7128], ["Mg", 0.5368, 0.995, 0.6558], ["O", 0.2321, 0.902, 0.522], ["Mg", 0.2724, 0.2988, 0.3033], ["O", 0.1542, 0.6653, 0.4512], ["O", 0.4212, 0.6434, 0.4227], ["O", 0.118, 0.4225, 0.5131], ["O", 0.0161, 0.5256, 0.334], ["Mg", 0.2721, 0.2475, 0.8294], ["O", 0.8494, 0.5119, 0.4358], ["Al", 0.9523, 0.0641, 0.2933], ["Mg", 0.2327, 0.4615, 0.4393], ["O", 0.4738, 0.704, 0.7711], ["Mg", 0.6007, 0.4096, 0.6832], ["O", 0.951, 0.3337, 0.7179], ["Mg", 0.4656, 0.1603, 0.2938], ["Mg", 0.2602, 0.7154, 0.6131], ["O", 0.1869, 0.3984, 0.2669], ["O", 0.2478, 0.2241, 0.6509], ["O", 0.5992, 0.8051, 0.8686], ["Mg", 0.7682, 0.1246, 0.5314], ["Al", 0.2888, 0.7977, 0.4885], ["O", 0.9636, 0.745, 0.6824], ["O", 0.106, 0.184, 0.7855], ["O", 0.1754, 0.1735, 0.5372], ["O", 0.3613, 0.7368, 0.5402], ["Mg", 0.861, 0.3913, 0.3817], ["Mg", 0.4128, 0.6434, 0.8461], ["O", 0.6989, 0.3858, 0.8597], ["Mg", 0.5456, 0.8507, 0.4348], ["O", 0.6072, 0.9264, 0.364], ["O", 0.5057, 0.5124, 0.6941], ["O", 0.7529, 0.1889, 0.4121], ["Mg", 0.8873, 0.556, 0.6451], ["O", 0.9157, 0.3916, 0.2238], ["O", 0.7833, 0.4739, 0.7199], ["O", 0.7488, 0.7971, 0.7172], ["Mg", 0.3528, 0.7548, 0.7322], ["Mg", 0.9729, 0.1053, 0.8447], ["Mg", 0.7482, 0.274, 0.7047], ["Mg", 0.9646, 0.5122, 0.7537], ["Mg", 0.3812, 0.9045, 0.8437], ["O", 0.3077, 0.0385, 0.2416], ["Mg", 0.0648, 0.9978, 0.3788], ["Mg", 0.3982, 0.3094, 0.5383], ["O", 0.9832, 0.7854, 0.3693], ["H", 0.3552, 0.0464, 0.2096], ["H", 0.8574, 0.3742, 0.1941], ["H", 0.4319, 0.4573, 0.1955], ["H", 0.5569, 0.0158, 0.2448], ["H", 0.2858, 0.0382, 0.9018], ["H", 0.1464, 0.1502, 0.92], ["H", 0.9785, 0.5972, 0.9315], ["H", 0.6386, 0.794, 0.9001]]}, "definitions": "The barrier for holes is the channel's valence edge less the insulator's, and that for electrons is the insulator's conduction edge less the channel's. By our own rule, the glass's valence edge passes over one filled level for every 20 anions, which in oxides usually puts it 0.2 to 0.7 eV under the highest, and with nitrogen can put it further. Its conduction edge passes over up to as many empty levels that are spread over fewer than ten atoms.", "run_times": ["r²SCAN and HSE06 on the channel in our DFT code, 2 runs (3 to 12 atoms): 8 to 30 s each on 16 vCPUs (AMD EPYC, Intel Xeon).", "melt, quench and vibrations of the glass with PET-MAD, 6 runs (131 atoms): 1,140 to 2,102 s each on 4 vCPUs (AMD EPYC, Intel Xeon).", "r²SCAN relaxation of the glass in our DFT code, 6 runs (131 atoms): 103 to 447 s each on 16 vCPUs (AMD EPYC, Intel Xeon).", "levels of the glass in our DFT code, once with HSE06 and twice with dielectric-dependent PBE0, 6 runs (131 atoms): 285 to 595 s each on 16 vCPUs (AMD EPYC).", "melt and quench of the film with PET-MAD, 16 runs (166 atoms): 1,147 to 3,192 s each on 4 vCPUs (AMD EPYC, Intel Xeon).", "relaxation of the sheet on the film with PET-MAD and D3, 16 runs (202 atoms): 374 to 704 s each on 4 vCPUs (AMD EPYC, Intel Xeon).", "r²SCAN+rVV10 relaxation of the stack in our DFT code, 16 runs (202 atoms): 73 to 170 s each on 16 vCPUs (AMD EPYC, Intel Xeon)."]}